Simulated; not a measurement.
{"formula": "Sc4ZrRh5", "space_group": "P4/mmm", "property": "optical response and colour of a metal", "method": {"name": "r²SCAN", "program": "dft", "known_error": "In our tests on 21 metals, its reflectance near 633 nm missed the measured one by 4 percentage points in the median, but by 19 to 28 in copper, TiN and AuAl₂, and in an earlier test by 38 in VN."}, "notes": ["The spectrum is that of independent particles, without local fields or spin–orbit coupling. The free electrons' damping isn't calculated, but taken as 0.1 eV. The transitions between bands are smeared by 0.1 eV, and their lifetimes, which would smooth peaks and dips, are left out.", "A reflectance is a flat surface's at normal incidence, and the colour is that of its mirror reflection in daylight. They and ε are means over polarisations. The film is free-standing and has that mean ε, and the sunlight is AM1.5G. The sphere is far smaller than the wavelength, and a value for a range is a mean over photon energy. The dip is the lowest clear local minimum from 390 to 750 nm, and its place is only rough.", "The lowest plasmon is taken as the first energy at which ε₁ rises through zero with an ε₂ under 2, or under 5 if that zero is sharp. The strongest peak of energy loss can lie far higher. Over 8 eV ε₁ often grazes zero, so the plasmon can be many eV wide, and another zero could have counted. Its energy hasn't been tested against measurement."], "values": {"unscreened_plasma_energy_of_free_electrons_eV": 4.27, "least_unscreened_plasma_energy_over_polarisations_eV": 4.02, "polarisation_of_plasmon_and_onset": "along c", "lowest_plasmon_eV": 10.91, "interband_onset_eV": null, "reflectance_percent": {"450 nm": 31, "550 nm": 43, "633 nm": 55, "650 nm": 56}, "permittivity_at_633_nm": {"ε1": -4.7, "ε2": 12}, "dip_in_reflectance": {"wavelength_nm": 410, "reflectance_percent": 30}, "interband_ε2": {"0.5 eV": 73, "0.75 eV": 43, "1 eV": 29, "1.25 eV": 22, "1.5 eV": 16, "2 eV": 11, "3 eV": 7.1, "5 eV": 13}, "plasmonic_quality_−ε1/ε2_at_633_nm": 0.39, "colour_CIELAB": {"L*": 72, "a*": 7, "b*": 16, "C*": 17}, "sunlight_absorbed_by_an_opaque_piece_percent": 42, "daylight_through_a_10_nm_film_percent": 43, "width_of_hyperbolic_range_eV": 0.0, "absorption_of_a_small_sphere_in_water_um2_per_um3": {"400 to 700 nm": 20, "700 to 1350 nm": 6.5}, "mean_interband_ε2_from_800_to_2500_nm": 34}, "structure": {"cell": {"a": 3.221, "c": 16.212}, "sites": [["Sc", "2g", 0, 0, 0.2036], ["Sc", "2g", 0, 0, 0.4011], ["Zr", "1a", 0, 0, 0], ["Rh", "1d", 0.5, 0.5, 0.5], ["Rh", "2h", 0.5, 0.5, 0.1002], ["Rh", "2h", 0.5, 0.5, 0.3009]], "relaxed_in": "r²SCAN", "starting_structure": "a calculated one from the Alexandria database"}, "ground_state": {"method": "r²SCAN", "program": "dft", "energy_above_hull_meV_per_atom": 16, "magnetic_order": "none"}, "notes_on_the_results": {"notes": ["The free electrons' plasma energy is 4.27 eV (4.0 across c and 4.7 along c). The plasmon is given for light polarised along c, where the crystal conducts best. That polarisation's ε₁ first rises through zero at 2.34 eV, but with an ε₂ of 7.8 that is too damped to count as a plasmon. The lowest zero that is sharp, or has little loss, is the plasmon at 10.91 eV.", "Up to 8 eV, the mean ε₂ of the transitions between bands has a local peak of 25 at 4.3 eV. For light polarised along c, the ε₂ of the transitions between bands is already over 1 at 0.3 eV, the lowest energy that is looked at, so no onset is given. A clear window, in which it stays under 1 just above the plasmon, is looked for only where the plasmon lies under 5 eV.", "Between 0.5 and 5 eV, a small sphere of it in water absorbs with its most prominent peak at 2.30 eV, where its cross-section for each volume is 26 μm² per μm³ and ε is −0.52 + 8.0i. By 5 eV that cross-section has risen further, to 37. The sphere's plasmon needs ε₁ near −3.5 and a small ε₂."]}, "run_times": {"this_property": ["r²SCAN single point with independent-particle optics (10 atoms, 392 k-points, 174 bands, k·p interpolation between the k-points): 2.3 min on 4 vCPUs (AMD EPYC)."]}}